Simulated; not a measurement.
{"formula": "VMoRh", "space_group": "P4/nmm", "property": "relaxed structure and formation energy", "method": {"name": "r²SCAN", "program": "dft", "known_error": "On alloys and other crystals with few anions or none in our tests, it missed measured formation enthalpies by 0.05 eV per atom and volumes by 1.5% on average. Its competing phases and elements may have used any of our builds. Put on one zero, their energies agreed within 0.13 meV per atom in nine of ten, but about one magnetic run in fifty ended in another state."}, "notes": ["A learned potential took the relaxation's first steps, and DFT finished it. No distortion of lower symmetry was looked for, except any that an order of spins or orbitals brings, so the crystal may be unstable against one.", "The hull is built from a list of measured and predicted phases of these elements, in the same method. Most of those were relaxed by a learned potential and then loosely by DFT, which in a few left the potential's cell as it was.", "In our tests the cohesive energies of 22 transition metals missed by 0.4 eV per atom on average, and a compound carries its elements' errors in proportion.", "The states at the Fermi level are averaged over about 0.1 eV.", "The formation energy is relative to bcc V, bcc Mo and fcc Rh.", "Our list of phases has no other structure of this formula, so none was compared."], "values": {"formation_energy_eV_per_atom": -0.247, "energy_above_hull_meV_per_atom": 48, "cohesive_energy_eV_per_atom": 5.49, "band_gap_eV": 0.0, "states_at_fermi_level_per_eV_per_atom": 0.54, "unenhanced_sommerfeld_coefficient_mJ_per_K2_per_mol_of_atoms": 1.27, "density_g_per_cm3": 9.64, "volume_Å3_per_atom": 14.35, "magnetic_order": "none", "dimensions_of_bonding": 3, "is_polar": false, "nearest_neighbours_Å": {"V–Rh": 2.49, "Mo–Mo": 2.65}, "neighbours": {"V": "5 Rh (4 at 2.49 and 1 at 3.10 Å), 5 Mo (4 at 2.72 and 1 at 3.14 Å) and 4 V at 3.08 Å", "Mo": "8 Mo (4 at 2.65 and 4 at 3.08 Å), 5 V (4 at 2.72 and 1 at 3.14 Å) and 1 Rh at 2.84 Å", "Rh": "5 V (4 at 2.49 and 1 at 3.10 Å), 1 Mo at 2.84 Å and 8 Rh (4 at 2.89 and 4 at 3.08 Å)"}, "lowest_mixture_of_other_formulas": [{"formula": "VRh", "space_group": "Cmmm", "share_of_atoms": 0.576, "formation_energy_eV_per_atom": -0.442, "structure_is_from": "the Materials Project"}, {"formula": "VMo11", "space_group": "Immm", "share_of_atoms": 0.364, "formation_energy_eV_per_atom": -0.041, "structure_is_by_analogy": true}, {"formula": "VRh3", "space_group": "P6_3/mmc", "share_of_atoms": 0.061, "formation_energy_eV_per_atom": -0.424, "structure_is_from": "the Materials Project"}], "energy_above_that_mixture_meV_per_atom": 48}, "structure": {"origin_choice": 2, "cell": {"a": 3.079, "c": 9.078}, "sites": [["V", "2c", 0.25, 0.25, 0.2376], ["Mo", "2c", 0.25, 0.25, 0.5833], ["Rh", "2c", 0.25, 0.25, 0.8956]], "relaxed_in": "r²SCAN", "before_relaxation": {"source": "a calculated one from the Alexandria database", "space_group": "P4/nmm", "origin_choice": 2, "cell": {"a": 3.097, "c": 9.161}, "sites": [["V", "2c", 0.25, 0.25, 0.2396], ["Mo", "2c", 0.25, 0.25, 0.5835], ["Rh", "2c", 0.25, 0.25, 0.8956]]}}, "notes_on_the_results": {"notes": ["The VRh₃ in the mixture lies 9 meV per atom below a measured form, which is in space group Pm-3m (COD 1523066).", "No lower state came from starting with parallel or opposed spins."]}, "run_times": {"relaxation_and_ground_state": ["The learned potential PET-OMat, first guess at the structure, which DFT may not use (6 atoms): 7 s on 4 vCPUs (Intel Xeon).", "r²SCAN single point, 11 runs: from 6 s (6 atoms, 392 k-points, light settings) to 26 s (12 atoms, 192 k-points, spin-polarised, light settings) on 4 vCPUs, summing to 2.4 min.", "r²SCAN single point (12 atoms, 192 k-points, spin-polarised, light settings): 11 s on 16 vCPUs (AMD EPYC).", "r²SCAN relaxation (6 atoms, 432 k-points, 6 steps): 13 s on 4 vCPUs (AMD EPYC).", "r²SCAN relaxation (6 atoms, 1,014 k-points, 5 steps): 10 s on 16 vCPUs (AMD EPYC).", "r²SCAN single point with band energies (6 atoms, 486 k-points, bands at 234 k-points): 12 s on 4 vCPUs (Intel Xeon).", "Together these used 17 vCPU-minutes."]}}